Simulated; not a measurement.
{"formula": "Pb4ZrTi3O12", "space_group": "I4mm", "property": "vacancy", "of": {"defect": "Zr vacancy", "charge": 0}, "method": {"name": "r²SCAN supercell, relaxed in a fixed cell", "program": "dft", "known_error": "In 25 pure metals the vacancy's energy was 0.3 eV from the measured one on average and up to 1.1 eV off, and five vacancies other than O's in compounds with a gap were 0.2 to 1.1 eV too low; no alloy or metallic compound was checked, and of magnetic compounds only two oxides, whose O vacancies were 0.3 and 0.9 eV too high."}, "notes": ["Those differ slightly, which adds to the error of any difference between the runs, and can by itself fail a check.", "It is in a supercell of 80 atoms that repeats every 11.1 Å.", "In the compound the chemical potential of Zr is at most its element's, and wherever it is lower, the vacancy costs less by as much.", "Only the neutral defect was calculated, though in a crystal with a gap a charged one may cost less.", "The values leave out spin–orbit coupling.", "The remaining notes are on the crystal's structure and ground state.", "The gap in r²SCAN is typically 20 to 30% too narrow, by our tests."], "caution": "Some of these results are doubtful; see the notes after them.", "structure": {"cell": {"a": 7.869, "c": 8.669}, "sites": [["Pb", "8c", 0.241, 0.241, 0], ["Zr", "2a", 0, 0, 0.2853], ["Ti", "2a", 0, 0, 0.7703], ["Ti", "4b", 0, 0.5, 0.2744], ["O", "2a", 0, 0, 0.0594], ["O", "2a", 0, 0, 0.5675], ["O", "4b", 0, 0.5, 0.0734], ["O", "8d", 0.2482, 0, 0.8185], ["O", "8d", 0.2601, 0, 0.3261]], "relaxed_in": "r²SCAN", "starting_structure": "an ordered model of a disordered alloy, made by putting other elements into a structure from the Materials Project or the Crystallography Open Database and relaxing it with the learned potential PET-OMat"}, "values": {"formation_energy_with_its_atom_put_in_its_element_eV": 13.51, "the_same_with_no_atom_moved_eV": 17.4, "element_as": "ω-Zr (space group P6/mmm, lower in r²SCAN than its usual form)", "change_of_net_moment_muB": 2.0}, "ground_state": {"method": "r²SCAN", "program": "dft", "energy_above_hull_meV_per_atom": 17, "magnetic_order": "none"}, "notes_on_the_results": {"notes": ["In the unrelaxed cell, electrons or holes crowd the bands, for which our own rough estimate has taken 0.16 eV off. Without such corrections, relaxing gains 4.05 eV.", "Relaxing moves the nearest atoms: 5 O by between 0.87 Å inwards and 0.18 Å outwards. That counts only the distance from the site, and the whole move is up to 1.49 Å. The distances that shorten by 0.4 Å or more, to under 3.6 Å, are 1 O–O from 3.09 to 1.23 Å, 1 Pb–Pb from 4.08 to 3.57 Å, 1 O–Ti from 4.35 to 3.30 Å, 2 O–Pb from 4.79 to 3.53 Å, 2 O–O from 3.09 to 2.61 Å, 1 O–O from 3.94 to 3.24 Å and 1 more, which may include new bonds.", "The crystal's gap in r²SCAN is 2.42 eV, and the vacancy leaves 2.0 empty states in it, about 0.4 eV above the valence band.", "Many real oxides, nitrides and halides trap a hole on one or two anions beside a cation's vacancy, and a functional without exact exchange tends to spread it. So such a vacancy's empty levels may lie much deeper in the gap, and nothing here shows that it is a shallow acceptor.", "A learned potential (PET-OMat) gave DFT its first guess. It also pushed the atoms around this vacancy to look for other minima, and the lowest that it reached in that way led DFT to the form that counts. Such a search can miss a still lower one. Five further starting structures for DFT had a new bond or two between the vacancy's anions. Those gave no clearly lower form. Also relaxed: the same site from the undistorted crystal, 0.83 eV higher (its largest move is Pb's 0.39 Å); the same site from a starting structure with bonded anions, 1.11 eV higher (its largest move is O's 0.95 Å and its shortest new contact is O–O at 1.21 Å); the same site from a starting structure with bonded anions, 1.52 eV higher (its largest move is O's 2.03 Å and its shortest new contact is O–O at 1.37 Å); the same site from a starting structure with bonded anions, 2.85 eV higher; the same site from a starting structure with bonded anions, 3.78 eV higher."]}, "run_times": {"this_property": ["The learned potential PET-OMat, relaxations of a supercell with a vacancy (79 atoms, 1 defect position): 77 s on 16 vCPUs (AMD EPYC).", "r²SCAN relaxation in a fixed cell, 11 runs (2×2×2 k-mesh): from 38 s (80 atoms, 7 steps) to 6.2 min (79 atoms, spin-polarised, 13 steps) on 16 vCPUs, summing to 31 min.", "r²SCAN single point, 16 runs (79 atoms, spin-polarised): from 35 s to 2.0 min (both of those: 2×2×2 k-mesh) on 16 vCPUs, summing to 19 min.", "r²SCAN single point, 2 runs (20 atoms): 10 s (32 k-points) and 22 s (4×4×4 k-mesh) on 4 vCPUs (AMD EPYC).", "r²SCAN single point, 4 runs (79 atoms, 2×2×2 k-mesh, spin-polarised): 1.7 to 7.7 min each on 16 vCPUs, summing to 15 min.", "Together these used 18 vCPU-hours.", "Its runs, timed or not, include those on the perfect crystal, but not any shared ones behind its element's energy."]}}